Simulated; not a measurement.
{"formula": "CaGa2As2", "space_group": "R-3m", "property": "Seebeck coefficient against doping and temperature", "of": {"carriers": "electrons"}, "method": {"name": "Boltzmann equation at a constant relaxation time, on HSE06's bands with spin–orbit coupling, as our own script fitted them to its levels and r²SCAN's", "program": "The DFT code and BoltzTraP2 26.3.1", "known_error": "In our tests on 16 doped crystals with gaps under 1 eV in r²SCAN, it missed 66 measured coefficients by 20 μV/K in the median, and nine in ten by under 70. Our checks add no k-points between the lines that a note describes, so a value can occasionally be off by several times what they show, above all where many bands cross near an edge, as in a supercell."}, "notes": ["The undoped values hang on the gap, and the coefficient above all on the assumption that electrons and holes have the same relaxation time. At 300 K they hold only for a perfect crystal, since a real one's defects can outnumber so few carriers.", "Each mass is that of one parabolic band with as many electrons and the same conductivity or Seebeck coefficient. Those are of the electrons alone, and count the undoped crystal's own among them.", "The values without an axis are for grains of all orientations side by side.", "While one sign of carrier conducts, the coefficient depends on how the relaxation time changes with energy, and not on its length. The second set of values has scattering in proportion to the density of states, which in doped crystals missed measurements by more, nearly always falling short, and sometimes had the wrong sign.", "Doping only moves the Fermi level in the static crystal's bands, which is crude at 10²¹ per cm³. Phonon drag and polarons are left out, and whether the crystal can be so doped or so heated isn't calculated."], "caution": "The crystal's structure or ground state is in some doubt; see the notes after the results.", "structure": {"cell": {"a": 3.987, "c": 24.966}, "sites": [["Ca", "3a", 0, 0, 0], ["Ga", "6c", 0, 0, 0.4513], ["As", "6c", 0, 0, 0.2564]], "relaxed_in": "r²SCAN", "starting_structure": "a calculated one from the Materials Project"}, "values": {"net_doping_per_cm3": [1e+18, 1e+19, 1e+20, 1e+21], "seebeck_coefficient_microvolt_per_K": {"300 K": [-402, -213, -74, -41], "600 K": [-377, -315, -157, -77], "900 K": [-63, -336, -226, -108]}, "seebeck_coefficient_with_scattering_by_density_of_states_microvolt_per_K": {"300 K": [-350, -164, -32, -28], "600 K": [null, -235, -71, -30], "900 K": [188, -85, -114, -33]}, "seebeck_coefficient_by_axis_microvolt_per_K": {"a": {"300 K": [-403, -214, -77, -47], "600 K": [-456, -326, -171, -85], "900 K": [-254, -388, -245, -117]}, "c": {"300 K": [-401, -211, -67, -13], "600 K": [-257, -297, -128, -35], "900 K": [117, -232, -178, -62]}}, "conductivity_over_relaxation_time_1e18_per_ohm_m_s": {"300 K": [0.13, 1.3, 12, 78], "600 K": [0.15, 1.2, 11, 76], "900 K": [0.6, 1.2, 9.7, 74]}, "conductivity_over_relaxation_time_by_axis_1e18_per_ohm_m_s": {"a": {"300 K": [0.12, 1.2, 11, 98], "600 K": [0.13, 1.2, 11, 96], "900 K": [0.43, 1.2, 10, 92]}, "c": {"300 K": [0.14, 1.4, 13, 39], "600 K": [0.18, 1.2, 11, 38], "900 K": [0.92, 1.2, 8.2, 36]}}, "undoped_seebeck_coefficient_microvolt_per_K": {"300 K": null, "600 K": 51, "900 K": 12}, "undoped_seebeck_coefficient_with_scattering_by_density_of_states_microvolt_per_K": {"300 K": 560, "600 K": 288, "900 K": 204}, "undoped_seebeck_coefficient_by_axis_microvolt_per_K": {"a": {"300 K": -229, "600 K": -188, "900 K": -184}, "c": {"300 K": 416, "600 K": 215, "900 K": 167}}, "undoped_conductivity_over_relaxation_time_1e18_per_ohm_m_s": {"300 K": 0.00092, "600 K": 0.098, "900 K": 0.61}, "undoped_conductivity_over_relaxation_time_by_axis_1e18_per_ohm_m_s": {"a": {"300 K": 0.00052, "600 K": 0.06, "900 K": 0.4}, "c": {"300 K": 0.0017, "600 K": 0.17, "900 K": 1.0}}, "undoped_carriers_of_each_sign_per_cm3": {"300 K": 2500000000000000.0, "600 K": 3.1e+17, "900 K": 2.3e+18}, "fermi_level_above_the_conduction_band_bottom_eV": {"300 K": [-0.05, 0.01, 0.14, 0.38], "600 K": [-0.17, -0.05, 0.11, 0.37], "900 K": [-0.24, -0.13, 0.06, 0.35]}, "conductivity_mass_in_electron_masses": {"300 K": [0.22, 0.22, 0.24, 0.36], "600 K": [0.24, 0.24, 0.26, 0.37], "900 K": [0.27, 0.27, 0.29, 0.38]}, "seebeck_mass_in_electron_masses": {"300 K": [0.49, 0.5, 0.55, 1.4], "600 K": [0.57, 0.58, 0.7, 1.3], "900 K": [0.75, 0.76, 0.86, 1.3]}, "highest_power_factor_over_relaxation_time_1e10_W_per_m_K2_s": {"300 K": 16, "600 K": 47, "900 K": 86}, "doping_at_that_power_factor_per_cm3": {"300 K": 6e+20, "600 K": 7e+20, "900 K": 9e+20}, "seebeck_coefficient_at_that_power_factor_microvolt_per_K": {"300 K": -58, "600 K": -91, "900 K": -115}, "with_a_coefficient_of_at_least_100_microvolt_per_K": {"highest_power_factor_over_relaxation_time_1e10_W_per_m_K2_s": {"300 K": 7.0, "600 K": 46}, "doping_at_that_power_factor_per_cm3": {"300 K": 3e+19, "600 K": 5e+20}, "seebeck_coefficient_at_that_power_factor_microvolt_per_K": {"300 K": -127, "600 K": -101}}, "gap_of_these_bands_eV": 0.38}, "ground_state": {"method": "r²SCAN", "program": "dft", "energy_above_hull_meV_per_atom": 0, "magnetic_order": "none"}, "notes_on_the_results": {"notes": ["The bands are r²SCAN's, corrected by a fit to HSE06's own levels at 55 k-points. Near the edges the fit misses a point that is left out of it by about 3 meV, on average.", "The bands have a gap of 0.38 eV, against a gap of 0.17 eV in r²SCAN with spin–orbit coupling.", "Within 0.3 eV of their bottom, the conduction bands have minima at the zone-boundary point k = (0.5, 0, 0.5) (3 valleys), at the zone-boundary point k = (0, 0, 1.5) (one valley, 0.05 eV higher) and at the zone-boundary point k = (0, 0.5, 1) (3 valleys, 0.25 eV higher). Here k is in the reciprocal axes of the conventional cell. Valleys with a barrier of under 15 meV between them count as one. Where two bands cross, the interpolation can make the crossing look like a valley.", "The sums count the calculated bands' states within 1.2 eV of the band edges, with BoltzTraP2's limit on the Fermi function's argument (fd._FD_XMAX) set to 60. For the second set, our script finds the mean squared velocity at each energy in bins of 0.005 meV, on up to eight randomly shifted k-meshes.", "BoltzTraP2 interpolated the bands from 1,039 k-points that symmetry leaves distinct, and misses further points near the edges by about 1 meV. The crystal's lattice planes lie up to 8.3 Å apart, so each k-point near a band edge was put on a line of 16 across the zone, at right angles to those planes. As a check, the sums were repeated with lines of half as many, and with a Fourier series that is smoother from one line to the next, each time with other random shifts. That changes the given tables of Seebeck coefficients and conductivities by 4% or less, with a coefficient's size taken as at least 86 μV/K and at most 500. Any that it changes by over 5%, or doesn't give, is null, as is an axis's coefficient wherever its conductivity is. So is any mass or power factor that rests on one, or itself changes by over 10%, or whose best doping isn't settled.", "The undoped crystal's own electrons and holes change the coefficient by 10 μV/K or more up to 10¹⁸ per cm³ at 600 K and up to 10¹⁹ at 900 K, and the second set's often at heavier doping and lower temperature too. Those values hang on the gap, and on giving electrons and holes the same relaxation time.", "The highest power factor is sought among the dopings of 10¹⁷ to 10²¹ per cm³ that give the coefficient the carriers' own sign, and leave the Fermi level within 0.5 eV of the gap. At 300 and 600 K its coefficient is under 100 μV/K in size, so the carriers' own conduction of heat would leave a poor thermoelectric.", "The remaining notes are on the crystal's structure and ground state.", "In r²SCAN, a gap as narrow as this crystal's is often half the real one, or less."]}, "run_times": {"this_property": ["r²SCAN+SOC single point with band energies, 8 runs (5 atoms, 200 k-points): from 9 s (bands at 48 k-points) to 20 s (bands at 167 k-points) on 16 vCPUs, summing to 2.2 min.", "r²SCAN+SOC single point with band energies, 2 runs (5 atoms, 200 k-points): 12 s (bands at 8 k-points) and 14 s (bands at 11 k-points) on 4 vCPUs (AMD EPYC).", "Gaussian-process model of a hybrid's correction to the bands, 3 runs: 1 s each on 4 vCPUs, summing to 3 s.", "HSE06+SOC single point with band energies, 2 runs (5 atoms, 49 k-points, light settings): 54 s (bands at 20 k-points) and 59 s (bands at 27 k-points) on 16 vCPUs (AMD EPYC).", "BoltzTraP2, band interpolation and Boltzmann transport, 3 runs (5 atoms, 4 bands): from 30 s to 72 s (both of those: 1,039 irreducible k-points) on 4 vCPUs (AMD EPYC), summing to 2.3 min.", "BoltzTraP2, band interpolation and search for valleys (5 atoms, 4 bands, 209 irreducible k-points): 16 s on 4 vCPUs (AMD EPYC).", "Together these used 78 vCPU-minutes."]}}